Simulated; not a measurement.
{"formula": "Ba2BiInO6", "space_group": "Fm-3m", "property": "electronic permittivity and Born charges", "method": {"name": "HSE06 perturbation theory, with the ions held, on the structure from r²SCAN", "program": "dft", "known_error": "In our tests of HSE06 on 19 crystals without moments, the electronic permittivity was typically 2% from the measured one, and at worst 35% too low."}, "notes": ["The indices and the reflectance, at normal incidence, hold well below the gap and above the vibrations, and the polarisability is by Clausius and Mossotti's relation.", "Tensors have x along a and y in the plane of a and b, and a Born tensor is that of the atom at its site's listed position, with a row for each direction of the field.", "The remaining notes are on the crystal's structure and ground state.", "The ground state's two gaps alone don't show whether spin–orbit coupling has inverted the bands.", "The gap of an oxide of Zn, Cd, In or tetravalent Sn in r²SCAN is often half the real one."], "caution": "Some of these results are doubtful; see the notes after them.", "structure": {"cell": {"a": 8.463}, "sites": [["Ba", "8c", 0.25, 0.25, 0.25], ["Bi", "4a", 0, 0, 0], ["In", "4b", 0.5, 0.5, 0.5], ["O", "24e", 0.247, 0, 0]], "relaxed_in": "r²SCAN", "starting_structure": "a calculated one from the Materials Cloud three-dimensional crystals database, as copied in the data set Massive Atomic Diversity"}, "values": {"electronic_permittivity": 4.76, "refractive_index": 2.18, "principal_refractive_indices": [2.181, 2.181, 2.181], "birefringence": 0.0, "reflectance_below_the_gap": 0.138, "electronic_polarisability_Å3_per_formula_unit": 20.1, "electronic_permittivity_tensor": [[4.76, 0, 0], [0, 4.76, 0], [0, 0, 4.76]], "born_charges_e": [{"site": "Ba", "mean": 2.72}, {"site": "Bi", "mean": 4.71}, {"site": "In", "mean": 4.13}, {"site": "O", "mean": -2.38, "tensor": [[-3.51, 0, 0], [0, -1.82, 0], [0, 0, -1.82]]}]}, "ground_state": {"method": "r²SCAN", "program": "dft", "energy_above_hull_meV_per_atom": 0, "magnetic_order": "none"}, "notes_on_the_results": {"notes": ["Where the gap without exact exchange is narrow or closed, as it is here, HSE06's electronic permittivity can be far off. In our test on PbS, as HSE06 relaxed it, it was 24% too low.", "Spin–orbit coupling may invert the bands, and these values, which leave it out, could then be far off.", "The structure's stability wasn't tested in HSE06. In r²SCAN a vibration at Γ is imaginary, at 124i cm⁻¹."]}, "run_times": {"this_property": ["HSE06 single point (10 atoms, 4×4×4 k-mesh): 12 s on 16 vCPUs (AMD EPYC).", "HSE06 DFPT permittivity and Born charges with their ground state (10 atoms, 4×4×4 k-mesh, 4×4×4 k-mesh for the field's response in a reduced basis, 3×3×3 k-mesh for the exact exchange in that response): 4.5 min on 16 vCPUs (AMD EPYC).", "Together these used 75 vCPU-minutes."]}}